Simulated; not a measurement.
{"formula": "Zr2WIn", "space_group": "P4/mmm", "property": "Bader charges", "method": {"name": "r²SCAN, with Bader's analysis of the density", "program": "our DFT code", "known_error": "In our tests on over 100 crystals, our DFT code's and VASP's mean charges of an element differed by 0.01 e in the median, and by about 0.3 e at most, in perchlorates, where our DFT code's match a calculation with all the electrons."}, "notes": ["A Bader charge is not an oxidation state: in a salt it's usually smaller, and in an alloy it also counts how the atoms share the space.", "Our own script averages the atoms' charges, and gives any maximum of the density on a bond between two like atoms of a non-metal or metalloid to those atoms.", "Electrons between the atoms, as in an electride, count as an atom's unless the density has a maximum there.", "The values leave out spin–orbit coupling."], "structure": {"cell": {"a": 3.479, "c": 6.777}, "sites": [["Zr", "2g", 0, 0, 0.2268], ["W", "1c", 0.5, 0.5, 0], ["In", "1d", 0.5, 0.5, 0.5]], "relaxed_in": "r²SCAN", "starting_structure": "a calculated one from the Alexandria database"}, "values": {"mean_charges_e": {"Zr": 1.2, "W": -1.44, "In": -0.95}, "mean_basin_volumes_Å3": {"Zr": 15.6, "W": 25.1, "In": 25.7}}, "ground_state": {"method": "r²SCAN", "program": "our DFT code", "energy_above_hull_meV_per_atom": 112, "magnetic_order": "none"}, "run_times": {"this_property": ["Our DFT code, r²SCAN single point with Bader charges (4 atoms, 2,560 k-points): 24 s on 4 vCPUs (AMD EPYC)."]}}